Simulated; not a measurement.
{"formula": "Ce6Si4S17", "space_group": "P-1", "property": "a calculation that gave no result", "of": "relaxed structure and ground state", "method": {"name": "optB86b-vdW", "program": "VASP 6.6.1", "in_general": "The crystal is relaxed with density functional theory in VASP, a plane-wave PAW code, using optB86b-vdW, a nonlocal van der Waals functional, with spin. DFT starts from a learned potential's guess (PET-MAD or PET-OMat) where that lies near the starting structure, and from the starting structure too where the guess goes far. A few collinear magnetic orders are tried wherever a moment survives, and the relaxation keeps the starting symmetry unless such an order lowers it. All this is at 0 K, for perfectly ordered crystals, without zero-point energy, spin–orbit coupling or a Hubbard U. VASP gives the energies, forces and stresses, and our own optimiser moves the atoms and the cell, with the stress corrected for the finite cutoff."}, "notes": ["Its times may leave out other runs that it had begun."], "structure": {"relaxed_in": null, "starting_structure": "a measured one from the Crystallography Open Database", "before_relaxation": {"space_group": "P-1", "cell": {"a": 8.958, "b": 10.002, "c": 14.265, "alpha": 82.19, "beta": 86.89, "gamma": 89.51}, "sites": [["Ce", "2i", 0.0225, 0.2687, 0.4591], ["Ce", "2i", 0.0816, 0.5789, 0.1666], ["Ce", "2i", 0.1061, 0.8846, 0.8183], ["Ce", "2i", 0.3303, 0.9135, 0.3421], ["Ce", "2i", 0.372, 0.569, 0.6733], ["Ce", "2i", 0.4467, 0.2395, 0.0006], ["Si", "2i", 0.2311, 0.9382, 0.0987], ["Si", "2i", 0.25, 0, 0.5846], ["Si", "2i", 0.2513, 0.559, 0.9227], ["Si", "2i", 0.2735, 0.5567, 0.3949], ["S", "2i", 0.0097, 0.8719, 0.1133], ["S", "2i", 0.0137, 0.9964, 0.6229], ["S", "2i", 0.0422, 0.6473, 0.9524], ["S", "2i", 0.0718, 0.6453, 0.721], ["S", "2i", 0.1059, 0.7, 0.346], ["S", "2i", 0.1841, 0.4821, 0.5327], ["S", "2i", 0.2477, 0.1134, 0.1681], ["S", "2i", 0.2585, 0.3851, 0.8502], ["S", "2i", 0.2946, 0.8095, 0.5402], ["S", "2i", 0.2972, 0.4107, 0.3047], ["S", "2i", 0.3117, 0.1351, 0.4627], ["S", "2i", 0.3215, 0.9808, 0.9572], ["S", "2i", 0.3407, 0.5015, 0.0567], ["S", "2i", 0.3555, 0.0297, 0.7074], ["S", "2i", 0.3674, 0.7844, 0.1666], ["S", "2i", 0.3855, 0.7114, 0.8395], ["S", "2i", 0.4818, 0.652, 0.3981]]}}, "notes_on_the_results": {"notes": ["The electrons did not reach self-consistency."]}, "run_times": {"this_calculation": ["The learned potential PET-MAD, first guess at the structure, which DFT may not use (54 atoms): 14 s on 4 vCPUs (Intel Xeon).", "VASP, optB86b-vdW single point, with its SCF unconverged, 2 runs (54 atoms, 4 k-points, spin-polarised, light settings): 3.1 to 3.2 h each on 32 vCPUs.", "VASP, check of an input that wasn't run, unfinished: 2 s on 32 vCPUs (AMD EPYC).", "Together these used 201 vCPU-hours."]}}